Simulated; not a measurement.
{"formula": "Tl6TeO12", "space_group": "R-3", "property": "Bader charges", "method": {"name": "r²SCAN, with Bader's analysis of the density", "program": "our DFT code", "known_error": "In our tests on over 100 crystals, our DFT code's and VASP's mean charges of an element differed by 0.01 e in the median, and by about 0.3 e at most, in perchlorates, where our DFT code's match a calculation with all the electrons."}, "notes": ["Sites are numbered by element in the order of the structure's list, and are given only where an element's atoms differ by 0.05 e or more.", "A Bader charge is not an oxidation state: in a salt it's usually smaller, and in an alloy it also counts how the atoms share the space.", "Our own script averages the atoms' charges, and gives any maximum of the density on a bond between two like atoms of a non-metal or metalloid to those atoms.", "The values leave out spin–orbit coupling."], "caution": "The crystal's structure or ground state is in some doubt; see the notes after the results.", "values": {"mean_charges_e": {"Tl": 1.67, "Te": 3.38, "O": -1.12}, "charges_of_unlike_sites_e": {"O1": -1.04, "O2": -1.19}, "mean_basin_volumes_Å3": {"Tl": 15.8, "Te": 8.8, "O": 13.0}}, "structure": {"cell": {"a": 9.711, "c": 9.519}, "sites": [["Tl", "18f", 0.0445, 0.2581, 0.6509], ["Te", "3a", 0, 0, 0], ["O", "18f", 0.0226, 0.2244, 0.399], ["O", "18f", 0.0387, 0.1833, 0.8885]], "relaxed_in": "r²SCAN", "starting_structure": "a measured one from the Crystallography Open Database"}, "ground_state": {"method": "r²SCAN", "program": "our DFT code", "energy_above_hull_meV_per_atom": 0, "magnetic_order": "none"}, "notes_on_the_results": {"notes": ["The remaining notes are on the crystal's structure and ground state.", "In r²SCAN, a gap as narrow as this crystal's is often half the real one, or less."]}, "run_times": {"this_property": ["Our DFT code, r²SCAN single point with Bader charges (19 atoms, 325 k-points): 12 s on 16 vCPUs (AMD EPYC)."]}}